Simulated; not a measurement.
{"formula": "RbNaCe2S4", "space_group": "Imma", "property": "relaxed structure and formation energy", "method": {"name": "r²SCAN+rVV10", "program": "dft", "known_error": "On compounds with a large volume per atom in our tests, it missed measured formation enthalpies by 0.06 eV per atom and volumes by 1.7% on average. Its competing phases and elements may have used any of our builds. Put on one zero, their energies agreed within 0.13 meV per atom in nine of ten, but about one magnetic run in fifty ended in another state."}, "notes": ["A learned potential took the relaxation's first steps, and DFT finished it. No distortion of lower symmetry was looked for, except any that an order of spins or orbitals brings, so the crystal may be unstable against one.", "The hull is built from a list of measured and predicted phases of these elements, in the same method. Most of those were relaxed by a learned potential and then loosely by DFT, which in a few left the potential's cell as it was.", "A label such as Ce1 counts that element's sites, in the structure's order.", "The formation energy is relative to bcc Rb, bcc Na, fcc Ce and orthorhombic S₈.", "Our list of phases has no other structure of this formula, so none was compared.", "r²SCAN leaves the 4f electron of trivalent Ce at the Fermi level, which can make an insulator a metal. A partly filled 4f shell has several states in r²SCAN, and a calculation can end in one that is up to 0.1 eV per atom above the lowest.", "Beside the open 4f shell of trivalent Ce, Eu or Yb, the gap in r²SCAN+rVV10 usually opens at the 4f levels, and was 4 to 8 times too narrow in our tests on five oxides.", "r²SCAN+rVV10 can choose the wrong magnetic order, or give one to a crystal that really has none.", "The moment on Ce is the spin alone, without the orbital moment, which opposes the spin and is usually larger."], "caution": "Some of these results are doubtful; see the notes after them.", "structure": {"cell": {"a": 8.409, "b": 8.615, "c": 12.079}, "sites": [["Rb", "4c", 0.25, 0.25, 0.25], ["Na", "4a", 0, 0, 0], ["Ce", "4b", 0, 0, 0.5], ["Ce", "4d", 0.25, 0.25, 0.75], ["S", "8h", 0, 0.0285, 0.7387], ["S", "8i", 0.2328, 0.25, 0.5132]], "relaxed_in": "r²SCAN+rVV10", "before_relaxation": {"source": "a calculated one from the Alexandria database", "space_group": "Imma", "cell": {"a": 8.425, "b": 8.637, "c": 12.113}, "sites": [["Rb", "4c", 0.25, 0.25, 0.25], ["Na", "4a", 0, 0, 0], ["Ce", "4b", 0, 0, 0.5], ["Ce", "4d", 0.25, 0.25, 0.75], ["S", "8h", 0, 0.0316, 0.7378], ["S", "8i", 0.2313, 0.25, 0.515]]}}, "values": {"formation_energy_eV_per_atom": -2.059, "energy_above_hull_meV_per_atom": 43, "cohesive_energy_eV_per_atom": 4.93, "band_gap_eV": 0.38, "gap_is_direct": true, "least_direct_gap_eV": 0.38, "density_g_per_cm3": 3.92, "volume_Å3_per_atom": 27.34, "magnetic_order": "ferromagnetic", "kind_of_order_is_decided_in_this_method": false, "net_moment_μB_per_formula_unit": 2.0, "dimensions_of_bonding": 3, "is_polar": false, "nearest_neighbours_Å": {"Ce–S": 2.84, "Na–S": 3.12, "Rb–S": 3.18}, "neighbours": {"Rb": "6 S (2 at 3.18 and 4 at 3.19 Å) [RbS₆ octahedron, angles 83 to 97°]", "Na": "6 S (4 at 3.12 and 2 at 3.17 Å) [NaS₆ octahedron, angles 84 to 96°]", "Ce1": "6 S (2 at 2.89 and 4 at 2.91 Å) [CeS₆ octahedron, angles 83 to 97°]", "Ce2": "6 S (4 at 2.84 and 2 at 2.86 Å) [CeS₆ octahedron, angles 84 to 96°]", "S1": "3 Ce (2 at 2.84 and 1 at 2.89 Å), 1 Na at 3.17 Å and 2 Rb at 3.19 Å", "S2": "3 Ce (1 at 2.86 and 2 at 2.91 Å), 2 Na at 3.12 Å and 1 Rb at 3.18 Å"}, "lowest_mixture_of_other_formulas": [{"formula": "NaCeS2", "space_group": "R-3m", "share_of_atoms": 0.5, "formation_energy_eV_per_atom": -2.076, "structure_is_from": "the Materials Project"}, {"formula": "RbCeS2", "space_group": "R-3m", "share_of_atoms": 0.5, "formation_energy_eV_per_atom": -2.128, "structure_is_from": "the Materials Project"}], "energy_above_that_mixture_meV_per_atom": 43}, "notes_on_the_results": {"notes": ["The lowest orders that were compared lie within 1 meV per magnetic atom of each other, so in this method the crystal would order only below about 10 K, if at all, unless other pairs of spins couple more strongly.", "Through its 6 S, Na shares edges with 2 Na and 6 Ce, and corners with 6 Ce. Through its 6 S, Ce1 shares edges with 2 Na and 6 Ce, and corners with 6 Na. Through its 6 S, Ce2 shares edges with 4 Na and 6 Ce. That count leaves out Rb.", "The magnetic order is undecided, since the lowest states are too close to rank with confidence.", "The gap depends on the order: in r²SCAN+rVV10 and on the same k-points, another state, with opposed spins and no net moment, has a gap that is 0.07 eV wider.", "The band gap is direct, at Γ. Both edges of the gap belong to the majority spin."]}, "run_times": {"relaxation_and_ground_state": ["The learned potential PET-MAD, first guess at the structure, which DFT may not use (16 atoms): 16 s on 4 vCPUs (Intel Xeon).", "r²SCAN+rVV10 single point (16 atoms, 3×3×3 k-mesh, spin-polarised): 3.0 min on 4 vCPUs (Intel Xeon).", "r²SCAN+rVV10 single point, 13 runs (spin-polarised): from 30 s to 3.0 min (both of those: 16 atoms, 48 k-points, light settings) on 16 vCPUs (Intel Xeon), summing to 19 min.", "r²SCAN+rVV10 relaxation (16 atoms, 48 k-points, spin-polarised, 5 steps): 2.0 min on 16 vCPUs (Intel Xeon).", "r²SCAN+rVV10 single point (16 atoms, 48 k-points, light settings): 11 s on 4 vCPUs (Intel Xeon).", "r²SCAN+rVV10 single point, 3 runs (spin-polarised): from 25 s (16 atoms, 48 k-points, light settings) to 52 s (16 atoms, 108 k-points) on 16 vCPUs (Intel Xeon), summing to 1.8 min.", "r²SCAN+rVV10 single point with band energies, 2 runs (16 atoms, 108 k-points, spin-polarised): 88 s (bands at 4 k-points) and 2.1 min (bands at 76 k-points) on 16 vCPUs (Intel Xeon).", "Together these used 7.1 vCPU-hours."]}}